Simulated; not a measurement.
{"formula": "Hf2V3Co", "space_group": "R-3m", "property": "electron–phonon coupling and superconductivity", "method": {"name": "Harmonic phonons and their coupling to the electrons by linear response in r²SCAN, without spin–orbit coupling, and then the isotropic Eliashberg equations, with an assumed μ* of 0.13, the conventional value (arXiv:cond-mat/9604124), which we take at the phonons' root mean square energy", "program": "dft", "known_error": "In our tests on 39 superconductors it gave 0.3 to 5.5 times the measured transition temperature, and typically 1.3 times, on 20 its λ was typically 1.5 times the value inferred from experiment, and a few metals that hardly superconduct, or don't, got transitions of up to 12 K."}, "notes": ["The mesh of phonons stands for a supercell 12 Å wide. The electrons' smearing of 0.4 eV, with which the phonons were calculated, can hide a weak charge-density wave. For the sums over the Fermi surface, the phonons and their coupling were interpolated onto a much denser mesh.", "With an eighth of the points on the mesh for the Fermi surface, λ comes out within 1%. The full mesh's density of states is within 3% of the converged one. The phonons' own mesh wasn't refined. At q = (0, 0, 1.5) and q = (0.5, 0, 0.5) in the reciprocal axes of the cell that is given, where a distortion would double the primitive cell, the phonons are merely interpolated, so an instability there could be missed.", "A transition temperature of zero means that none was found down to 0.1 K."], "caution": "Some of these results are doubtful; see the notes after them.", "values": {"electron_phonon_coupling_lambda": 0.23, "lambda_by_the_element_that_moves": {"Hf": 0.08, "V": 0.11, "Co": 0.03}, "three_lowest_branches_share_of_lambda_percent": 25, "most_strongly_coupled_share_of_the_zone_that_gives_half_of_lambda_percent": 39, "superconducting_temperature_K": 0.0, "superconducting_temperature_at_other_mu_star_K": {"0.10": 0, "0.16": 0}, "superconducting_temperature_anisotropic_K": 0.0, "sommerfeld_coefficient_with_phonon_enhancement_mJ_per_K2_per_mol_of_formula_units": 7.3, "states_of_both_spins_at_fermi_level_per_eV_per_atom": 0.42, "plasma_energy_eV": 2.7, "root_mean_square_fermi_speed_1e6_m_per_s": 0.32, "coupling_weighted_logarithmic_mean_phonon_energy_meV": 19, "coupling_weighted_root_mean_square_phonon_energy_meV": 22, "lambda_times_mean_square_phonon_energy_meV2": 120, "phonon_energy_below_which_half_of_lambda_lies_meV": 18, "highest_phonon_energy_meV": 41}, "structure": {"cell": {"a": 5.096, "c": 12.352}, "sites": [["Hf", "6c", 0, 0, 0.3744], ["V", "9d", 0.5, 0, 0.5], ["Co", "3a", 0, 0, 0]], "relaxed_in": "r²SCAN", "starting_structure": "a calculated one from the Alexandria database"}, "ground_state": {"method": "r²SCAN", "program": "dft", "energy_above_hull_meV_per_atom": 0, "magnetic_order": "none"}, "notes_on_the_results": {"notes": ["The density of states is averaged over much less than 0.1 eV, and a mean over that range differs from it."]}, "run_times": {"this_property": ["r²SCAN single point, 2 runs (6 atoms): 6 s (98 k-points) and 20 s (1,024 k-points) on 4 vCPUs (Intel Xeon).", "r²SCAN relaxation (6 atoms, 432 k-points, 2 steps): 14 s on 4 vCPUs (Intel Xeon).", "r²SCAN DFPT electron–phonon coupling with its ground state, Boltzmann resistivity and Eliashberg equations (6 atoms, 432 k-points, 16-point q-mesh, 8,192-point fine k- and q-mesh): 17 min on 60 vCPUs (Intel Xeon).", "Together these used 17 vCPU-hours."]}}